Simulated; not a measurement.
{"formula": "C11H16O3", "space_group": "C222_1", "property": "electric field gradients and quadrupole couplings", "method": {"name": "r²SCAN+rVV10", "program": "dft", "known_error": "In our tests on 74 crystals, 83 quadrupole couplings of various elements lay typically 10% from the measured ones, and within 25% four times in five, though small ones can be far off."}, "notes": ["The gradients are for atoms at rest. Vzz is the tensor's principal value of largest size. A coupling is the size of eQVzz/h, for the isotope's tabulated quadrupole moment Q (Stone, IAEA, INDC(NDS)-0833, 2021). A site's number counts its element's sites in the structure's order.", "Our tests had no ²H. Where water or a CH₃, NH₃ or NH₄ group turns, a measured coupling is an average, and can be far smaller.", "The remaining notes are on the crystal's structure and ground state.", "In a crystal of molecules, the gap in r²SCAN+rVV10 was typically 35 to 45% narrower than by G₀W₀ in our tests."], "caution": "Some of these results are doubtful; see the notes after them.", "values": {"sites": {"C1": {"Vzz_1e21_V_per_m2": -2.55, "asymmetry": 0.65}, "C2": {"Vzz_1e21_V_per_m2": 4.96, "asymmetry": 0.12}, "C3": {"Vzz_1e21_V_per_m2": 0.76, "asymmetry": 1.0}, "C4": {"Vzz_1e21_V_per_m2": -0.55, "asymmetry": 0.98}, "C5": {"Vzz_1e21_V_per_m2": -0.48, "asymmetry": 0.8}, "C6": {"Vzz_1e21_V_per_m2": 0.84, "asymmetry": 0.5}, "H1": {"Vzz_1e21_V_per_m2": 2.7, "asymmetry": 0.04, "isotope": "2H", "quadrupole_coupling_size_MHz": 0.187, "highest_NQR_line_MHz": 0.142}, "H2": {"Vzz_1e21_V_per_m2": 2.69, "asymmetry": 0.01, "isotope": "2H", "quadrupole_coupling_size_MHz": 0.186, "highest_NQR_line_MHz": 0.14}, "H3": {"Vzz_1e21_V_per_m2": 2.67, "asymmetry": 0.04, "isotope": "2H", "quadrupole_coupling_size_MHz": 0.185, "highest_NQR_line_MHz": 0.14}, "H4": {"Vzz_1e21_V_per_m2": 2.79, "asymmetry": 0.01, "isotope": "2H", "quadrupole_coupling_size_MHz": 0.193, "highest_NQR_line_MHz": 0.146}, "H5": {"Vzz_1e21_V_per_m2": 2.74, "asymmetry": 0.02, "isotope": "2H", "quadrupole_coupling_size_MHz": 0.189, "highest_NQR_line_MHz": 0.143}, "H6": {"Vzz_1e21_V_per_m2": 2.69, "asymmetry": 0.03, "isotope": "2H", "quadrupole_coupling_size_MHz": 0.186, "highest_NQR_line_MHz": 0.141}, "H7": {"Vzz_1e21_V_per_m2": 2.8, "asymmetry": 0.01, "isotope": "2H", "quadrupole_coupling_size_MHz": 0.193, "highest_NQR_line_MHz": 0.146}, "H8": {"Vzz_1e21_V_per_m2": 2.73, "asymmetry": 0.04, "isotope": "2H", "quadrupole_coupling_size_MHz": 0.189, "highest_NQR_line_MHz": 0.144}, "O1": {"Vzz_1e21_V_per_m2": -13.3, "asymmetry": 0.34, "Vzz_axis": "at 90° to its shortest bond (to C)", "isotope": "17O", "quadrupole_coupling_size_MHz": 8.24, "highest_NQR_line_MHz": 2.42}, "O2": {"Vzz_1e21_V_per_m2": 14.8, "asymmetry": 0.73, "Vzz_axis": "at 33° to its shortest bond (to C)", "isotope": "17O", "quadrupole_coupling_size_MHz": 9.18, "highest_NQR_line_MHz": 2.54}}}, "structure": {"cell": {"a": 7.553, "b": 9.828, "c": 12.216}, "sites": [["C", "4a", 0.1599, 0, 0], ["C", "8c", 0.1235, 0.0779, 0.5034], ["C", "8c", 0.1397, 0.1467, 0.3915], ["C", "8c", 0.2097, 0.4125, 0.8233], ["C", "8c", 0.2412, 0.436, 0.1947], ["C", "8c", 0.248, 0.3621, 0.0852], ["H", "8c", 0.0152, 0.1323, 0.3467], ["H", "8c", 0.0825, 0.397, 0.8646], ["H", "8c", 0.1169, 0.3657, 0.0472], ["H", "8c", 0.1369, 0.392, 0.2455], ["H", "8c", 0.135, 0.0792, 0.7397], ["H", "8c", 0.1563, 0.2559, 0.4046], ["H", "8c", 0.2017, 0.3587, 0.7452], ["H", "8c", 0.2185, 0.2455, 0.5944], ["O", "4a", 0.3196, 0, 0], ["O", "8c", 0.0599, 0.1004, 0.9584]], "relaxed_in": "r²SCAN+rVV10", "starting_structure": "a measured one from the Crystallography Open Database"}, "ground_state": {"method": "r²SCAN+rVV10", "program": "dft", "energy_above_hull_meV_per_atom": 104, "magnetic_order": "none"}, "notes_on_the_results": {"notes": ["By Löwdin's projections, O1's p orbital along the axis of Vzz holds 1.79 electrons, and the two across it 1.50 each on average; O2's p orbital along the axis of Vzz holds 1.28 electrons, and the two across it 1.70 each on average. These counts move charge from anions to cations, so they compare only between sites with like neighbours, and to about 0.03 electron. In our tests such counts followed large changes of a gradient, but not always those of about 10%.", "Where the asymmetry is near 1, Vzz's sign and axis say little.", "The remaining notes are on the crystal's structure and ground state.", "Its volume ends 8% smaller than in the measured structure from which it began. The calculation leaves out thermal and zero-point expansion."]}, "run_times": {"this_property": ["r²SCAN+rVV10 single point with electric field gradients (60 atoms, 96 k-points): 14 s on 16 vCPUs (AMD EPYC).", "r²SCAN+rVV10 single point (60 atoms, 96 k-points): 24 s on 16 vCPUs (AMD EPYC).", "Together these used 10 vCPU-minutes."]}}